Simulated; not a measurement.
{"material": "amorphous SiO₂/largely crystalline HfO₂ with an oxide layer of 50% Ge and 50% Mo", "family": "dipole layers between amorphous silica and largely crystalline hafnia", "design": {"dopant": "Mo", "codopant": "Ge", "share": 50}, "added_cations_1e14_per_cm2": {"Ge": 3.63, "Mo": 3.63}, "method": "Learned potentials made this structure. NEP89 quenched the two films, and PET-MAD relaxed them, and then, with every mass set to 25 u, melted the middle of the stack at 5000 K, held it at 3200 K for 4.5 ps, cooled it to 1400 K in 9 ps and then to 100 K, and relaxed it. r²SCAN at 500 eV (PAW, Γ point, dipole correction) then relaxed it for up to 12 steps, towards 0.12 eV/Å. Atoms tagged 0 stayed where the potentials put them, and those tagged 2 moved as one body. The undoped stacks' and crystalline oxides' values were calculated beforehand in the DFT code, with the same PAW files. A threshold shift is the vacuum step of a blank, which is the same stack with a layer of HfO₂, less this stack's.", "check_against_measurements": "This method missed its check: for six elements, differences between mean shifts were 0.32 V off, where 0.25 was allowed and predicting no change gives 0.44. That supports a large change's direction, and not its size. The other quantities are unchecked. No measured shift was compared for Ge. No measured shift was compared for Mo.", "limits": "There is no silicon channel, gate metal or fixed charge, and the layer was put at the interface by hand. The potentials have no explicit long-range electrostatics. PET-MAD's energies favour large dipoles more than r²SCAN's do, so it probably exaggerates differences between layers. The slab's free faces can set its gap. The melt's height is fixed by an assumed volume for each oxide, which the added thickness mostly repeats.", "note": "This is one small glass. Its step scatters from glass to glass by 0.6 to 1.2 V, depending on the layer, so only the mean of many is a prediction. A state's shares are as the DFT code divides it among the atoms, and another division would give other shares.", "zero_of_the_shifts": "The blank only adds HfO₂ to HfO₂, which should shift nothing, yet its vacuum step lies 0.26 ± 0.05 V from that of the stack with no layer, for an unknown cause. So the zero of these shifts is unsure by about that much, and those from the blank were mostly more negative than the measured ones.", "threshold_shift_of_all_cells_V": {"mean": -0.362, "standard_error": 0.067, "cells": 127, "mean_from_the_stack_with_no_layer": -0.097}, "r2SCAN": {"vacuum_step_hafnia_less_silica_eV": -1.323, "slab_gap_eV": 2.382, "highest_filled_state_shares": {"Si": 0.0, "O": 0.95, "Hf": 0.05, "Mo": 0.0, "Ge": 0.0}, "lowest_empty_state_shares": {"Si": 0.0, "O": 0.4, "Hf": 0.02, "Mo": 0.57, "Ge": 0.01}, "threshold_shift_V": -0.51, "largest_force_left_eV_per_angstrom": 0.117, "dopants": {"Ge": {"effective_coordination_number": 3.99, "oxygen_bond_angstrom": 1.751, "share_of_its_oxygens_on_Si": 0.4, "share_of_its_oxygens_on_Hf": 0.4}, "Mo": {"effective_coordination_number": 4.04, "oxygen_bond_angstrom": 1.794, "share_of_its_oxygens_on_Si": 0.11, "share_of_its_oxygens_on_Hf": 0.56}}, "Si_O_Si_bridges": 42, "oxygens_on_one_Si": 12, "O_O_bonds": 0}, "structure_from_the_learned_potentials": {"cell_angstrom": [10.5, 10.5, 30.0], "elements": "Si O O O O Si O Si O O O O O O O O Si O O O O Si Si O Si Si Si Si O O O O O O O O O Si O O O Si Si O O O Si O Si Si Si Si O O Si O O O O O O O Si Si O O Si Si O Si O O Hf O O O Hf O O Hf O Hf Hf Hf O O O Hf Hf Hf O O O O O O O O O O O Hf O Hf Hf O O O Hf Hf O Hf O Hf O O O O O Hf Hf O O O O O Hf O O O O Hf Hf O Hf O O O O O O O Hf Hf O O O O Mo Mo O O O O O Ge O Ge O O Ge Ge O O O O O Mo O Mo O O", "tags": "1111100110011010000000000111011101111111110010011001101101101011000000012121111111212112121212121221222211211111112122222122211122122111222212221111111111111111111111111111", "positions_angstrom": [[1.412, 9.497, 11.219], [6.929, 4.618, 11.973], [8.589, 8.776, 15.646], [1.522, 8.025, 10.592], [4.164, 0.212, 10.337], [8.188, 0.898, 6.803], [1.486, 5.811, 5.154], [3.742, 0.378, 11.876], [0.788, 6.139, 12.204], [5.612, 6.841, 7.151], [10.018, 4.666, 8.414], [8.231, 3.307, 10.029], [1.025, 2.253, 13.862], [2.063, 1.444, 7.774], [8.683, 8.946, 10.399], [3.98, 1.221, 5.826], [5.26, 0.381, 6.396], [0.76, 6.857, 7.47], [5.217, 0.581, 7.997], [10.128, 4.132, 5.907], [8.543, 2.496, 7.13], [6.962, 6.324, 7.949], [1.515, 7.2, 6.063], [6.756, 0.891, 5.991], [4.861, 9.972, 9.105], [1.831, 6.519, 11.033], [9.32, 2.14, 10.386], [7.279, 4.354, 16.346], [9.312, 0.175, 5.829], [3.04, 1.829, 12.125], [9.824, 4.33, 13.314], [3.305, 6.303, 11.684], [3.102, 7.544, 6.277], [0.027, 9.852, 11.937], [5.736, 2.889, 13.399], [5.005, 0.24, 12.878], [6.239, 9.378, 9.705], [10.144, 2.747, 13.154], [1.601, 0.01, 9.986], [10.257, 1.656, 9.146], [6.812, 5.506, 9.401], [6.349, 4.369, 13.467], [1.259, 4.335, 5.868], [4.125, 8.691, 8.412], [1.625, 5.606, 9.731], [7.865, 5.227, 7.084], [2.407, 1.551, 6.144], [9.091, 6.808, 13.433], [9.776, 5.669, 12.439], [0.943, 5.465, 8.291], [9.067, 4.085, 7.163], [7.717, 9.146, 9.113], [7.412, 4.516, 14.71], [0.387, 9.993, 7.693], [8.933, 9.965, 11.636], [10.015, 3.828, 16.032], [1.448, 0.438, 5.448], [8.492, 0.899, 11.006], [2.724, 4.106, 13.397], [7.754, 7.709, 8.382], [10.346, 2.618, 11.543], [8.077, 10.421, 8.148], [7.705, 4.767, 10.557], [2.59, 2.511, 13.538], [0.643, 8.482, 5.511], [5.111, 9.277, 6.072], [0.287, 9.986, 6.07], [4.492, 8.036, 6.955], [2.027, 2.975, 5.41], [0.948, 0.635, 8.695], [1.867, 4.512, 7.371], [3.556, 1.862, 14.702], [8.387, 9.698, 23.307], [3.434, 2.848, 20.863], [4.506, 9.691, 24.793], [5.927, 4.332, 18.836], [9.921, 0.943, 20.68], [2.381, 7.091, 17.315], [0.466, 8.786, 14.374], [4.759, 7.907, 20.746], [5.951, 9.638, 20.519], [7.418, 2.666, 19.269], [0.552, 0.937, 24.404], [1.976, 9.632, 19.819], [7.272, 0.949, 23.024], [8.533, 6.382, 21.141], [8.613, 9.647, 21.221], [5.804, 0.944, 24.418], [1.97, 6.278, 19.542], [3.144, 6.182, 23.313], [3.774, 5.36, 18.892], [1.697, 9.684, 24.832], [8.326, 0.606, 19.221], [4.506, 6.186, 24.795], [8.459, 4.575, 19.461], [1.699, 6.182, 24.832], [0.76, 0.596, 19.161], [6.952, 6.198, 24.846], [1.702, 2.683, 24.831], [5.631, 3.85, 16.295], [4.556, 4.442, 22.83], [0.554, 7.935, 24.409], [4.552, 0.939, 22.832], [0.554, 4.435, 24.408], [1.906, 2.35, 19.267], [0.803, 7.968, 19.272], [4.509, 2.694, 24.787], [7.841, 3.044, 17.158], [7.332, 6.17, 19.211], [9.894, 7.864, 20.772], [3.214, 0.739, 19.375], [4.811, 1.126, 20.554], [2.741, 4.605, 16.34], [10.077, 4.253, 20.645], [9.799, 0.949, 22.82], [6.016, 2.865, 20.95], [9.804, 7.943, 22.825], [4.557, 7.934, 22.835], [9.757, 9.698, 24.778], [5.803, 4.444, 24.42], [8.39, 6.198, 23.313], [1.227, 4.424, 19.226], [7.274, 7.946, 23.027], [6.952, 2.696, 24.84], [6.949, 9.696, 24.837], [5.918, 1.349, 18.982], [4.818, 4.453, 20.677], [3.323, 6.258, 21.155], [2.026, 0.934, 23.016], [9.758, 6.193, 24.786], [8.64, 2.597, 21.144], [8.388, 2.699, 23.309], [3.142, 9.685, 23.314], [0.594, 9.666, 21.221], [8.244, 0.316, 14.737], [0.544, 6.111, 20.968], [9.801, 4.446, 22.824], [2.03, 7.933, 23.023], [7.274, 4.451, 23.029], [2.026, 4.434, 23.018], [0.736, 2.533, 20.969], [9.76, 2.694, 24.78], [5.805, 7.942, 24.422], [3.142, 2.686, 23.31], [9.731, 2.605, 18.878], [5.931, 6.209, 20.782], [5.733, 7.653, 18.702], [8.274, 8.119, 19.21], [10.052, 2.453, 17.029], [4.292, 4.307, 17.397], [4.78, 6.285, 16.539], [4.444, 9.066, 16.559], [9.012, 5.639, 11.022], [0.226, 6.462, 15.848], [8.937, 1.858, 13.724], [7.544, 9.647, 19.775], [3.672, 2.845, 18.03], [3.525, 5.632, 13.279], [9.488, 0.924, 16.237], [3.466, 9.575, 21.258], [1.988, 6.146, 15.893], [5.182, 1.426, 14.158], [3.369, 8.098, 19.238], [6.414, 0.807, 15.191], [8.234, 9.712, 13.061], [7.508, 5.726, 17.16], [1.307, 2.28, 17.255], [4.318, 7.68, 17.497], [2.647, 9.73, 12.232], [9.776, 7.73, 14.873], [2.686, 6.698, 14.408], [5.196, 5.504, 13.69]]}, "structure_after_r2SCAN": {"cell_angstrom": [10.5, 10.5, 30.0], "elements": "Si O O O O Si O Si O O O O O O O O Si O O O O Si Si O Si Si Si Si O O O O O O O O O Si O O O Si Si O O O Si O Si Si Si Si O O Si O O O O O O O Si Si O O Si Si O Si O O Hf O O O Hf O O Hf O Hf Hf Hf O O O Hf Hf Hf O O O O O O O O O O O Hf O Hf Hf O O O Hf Hf O Hf O Hf O O O O O Hf Hf O O O O O Hf O O O O Hf Hf O Hf O O O O O O O Hf Hf O O O O Mo Mo O O O O O Ge O Ge O O Ge Ge O O O O O Mo O Mo O O", "tags": "1111100110011010000000000111011101111111110010011001101101101011000000012121111111212112121212121221222211211111112122222122211122122111222212221111111111111111111111111111", "positions_angstrom": [[1.393, 9.544, 11.222], [6.954, 4.693, 11.984], [8.574, 8.882, 15.598], [1.418, 8.058, 10.626], [4.174, 0.222, 10.338], [8.188, 0.898, 6.803], [1.486, 5.811, 5.154], [3.723, 0.421, 11.864], [0.789, 6.099, 12.193], [5.612, 6.841, 7.151], [10.018, 4.666, 8.414], [8.212, 3.328, 10.02], [1.006, 2.394, 13.857], [2.063, 1.444, 7.774], [8.68, 8.976, 10.405], [3.98, 1.221, 5.826], [5.26, 0.381, 6.396], [0.76, 6.857, 7.47], [5.217, 0.581, 7.997], [10.128, 4.132, 5.907], [8.543, 2.496, 7.13], [6.962, 6.324, 7.949], [1.515, 7.2, 6.063], [6.756, 0.891, 5.991], [4.861, 9.972, 9.105], [1.803, 6.558, 11.024], [9.302, 2.162, 10.382], [7.062, 4.501, 16.384], [9.312, 0.175, 5.829], [2.995, 1.864, 12.104], [9.712, 4.383, 13.285], [3.288, 6.415, 11.66], [3.102, 7.544, 6.277], [0.016, 9.972, 11.911], [5.721, 2.977, 13.37], [4.979, 0.324, 12.876], [6.239, 9.376, 9.702], [10.108, 2.814, 13.143], [1.633, 0.014, 9.966], [10.248, 1.646, 9.158], [6.79, 5.516, 9.395], [6.316, 4.465, 13.458], [1.259, 4.335, 5.868], [4.125, 8.691, 8.412], [1.636, 5.641, 9.72], [7.865, 5.227, 7.084], [2.407, 1.551, 6.144], [9.054, 6.907, 13.292], [9.745, 5.708, 12.386], [0.943, 5.465, 8.291], [9.067, 4.085, 7.163], [7.717, 9.147, 9.112], [7.298, 4.623, 14.76], [0.387, 9.993, 7.693], [8.917, 10.013, 11.628], [9.747, 3.941, 16.0], [1.448, 0.438, 5.448], [8.449, 0.939, 11.005], [2.751, 4.186, 13.314], [7.754, 7.709, 8.382], [10.321, 2.656, 11.536], [8.077, 10.421, 8.148], [7.698, 4.793, 10.544], [2.569, 2.601, 13.498], [0.643, 8.482, 5.511], [5.111, 9.277, 6.072], [0.287, 9.986, 6.07], [4.492, 8.036, 6.955], [2.027, 2.975, 5.41], [0.948, 0.635, 8.695], [1.867, 4.512, 7.371], [3.527, 1.969, 14.675], [8.046, 9.854, 23.305], [3.119, 3.006, 20.863], [4.165, 9.848, 24.792], [5.637, 4.483, 18.846], [9.628, 1.097, 20.688], [2.139, 7.241, 17.258], [0.464, 8.855, 14.274], [4.432, 8.06, 20.747], [5.642, 9.798, 20.537], [7.13, 2.81, 19.299], [0.211, 1.093, 24.402], [1.664, 9.783, 19.793], [6.931, 1.106, 23.022], [8.19, 6.586, 21.136], [8.287, 9.815, 21.227], [5.463, 1.1, 24.416], [1.665, 6.424, 19.527], [2.803, 6.339, 23.311], [3.479, 5.489, 18.89], [1.356, 9.841, 24.83], [8.034, 0.769, 19.23], [4.166, 6.342, 24.793], [8.133, 4.719, 19.531], [1.358, 6.338, 24.83], [0.466, 0.762, 19.164], [6.611, 6.354, 24.844], [1.361, 2.839, 24.829], [5.425, 4.005, 16.317], [4.216, 4.598, 22.828], [0.214, 8.091, 24.407], [4.212, 1.096, 22.83], [0.213, 4.591, 24.406], [1.619, 2.51, 19.285], [0.501, 8.115, 19.253], [4.168, 2.85, 24.785], [7.613, 3.188, 17.205], [7.035, 6.334, 19.254], [9.585, 8.028, 20.763], [2.918, 0.889, 19.385], [4.499, 1.274, 20.559], [2.529, 4.721, 16.33], [9.79, 4.387, 20.653], [9.458, 1.105, 22.818], [5.7, 3.018, 20.967], [9.463, 8.099, 22.823], [4.216, 8.09, 22.833], [9.416, 9.854, 24.776], [5.462, 4.601, 24.418], [8.049, 6.354, 23.311], [0.94, 4.567, 19.249], [6.934, 8.102, 23.026], [6.611, 2.852, 24.838], [6.608, 9.852, 24.835], [5.627, 1.493, 19.003], [4.502, 4.602, 20.69], [2.986, 6.428, 21.148], [1.685, 1.091, 23.014], [9.417, 6.349, 24.784], [8.327, 2.732, 21.151], [8.047, 2.855, 23.307], [2.802, 9.842, 23.313], [0.279, 9.81, 21.199], [8.185, 0.377, 14.735], [0.211, 6.268, 20.939], [9.46, 4.602, 22.822], [1.689, 8.089, 23.021], [6.933, 4.608, 23.027], [1.685, 4.59, 23.016], [0.439, 2.674, 20.998], [9.419, 2.85, 24.778], [5.464, 8.098, 24.42], [2.801, 2.842, 23.308], [9.471, 2.787, 18.912], [5.597, 6.349, 20.798], [5.454, 7.816, 18.735], [7.978, 8.3, 19.211], [9.778, 2.614, 17.054], [4.063, 4.428, 17.424], [4.545, 6.423, 16.556], [4.218, 9.206, 16.551], [9.023, 5.662, 10.947], [0.095, 6.537, 15.698], [8.936, 1.884, 13.722], [7.231, 9.816, 19.778], [3.439, 2.962, 18.032], [3.505, 5.736, 13.251], [9.29, 1.04, 16.3], [3.134, 9.71, 21.248], [1.859, 6.265, 15.831], [5.146, 1.528, 14.137], [3.071, 8.241, 19.209], [6.366, 0.9, 15.179], [8.248, 9.737, 13.065], [7.275, 5.864, 17.212], [1.036, 2.481, 17.284], [4.069, 7.828, 17.494], [2.637, 9.764, 12.223], [9.713, 7.848, 14.736], [2.64, 6.784, 14.375], [5.176, 5.616, 13.641]]}, "run_times": ["melt and quench of 2 cells with the learned potential PET-MAD, 64 runs (172 atoms): 2,213 to 8,244 s each on 4 vCPUs (AMD EPYC, Intel Xeon).", "r²SCAN relaxation, 128 runs (172 atoms): 115 to 1,035 s each on 16 vCPUs (AMD EPYC, Intel Xeon).", "HSE06 single point, 4 runs (172 atoms): 483 to 725 s each on 16 vCPUs (AMD EPYC, Intel Xeon)."]}